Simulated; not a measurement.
{"formula": "Li5PaSe5", "space_group": "C2/m", "property": "relaxed structure and formation energy", "method": {"name": "r²SCAN", "program": "dft", "known_error": "On compounds of Pa to Cm in our tests, with or without rVV10, it missed over 50 measured formation enthalpies by 0.07 to 0.08 eV per atom and 147 volumes by 2.2% on average. Its competing phases and elements may have used any of our builds. Put on one zero, their energies agreed within 0.13 meV per atom in nine of ten, but about one magnetic run in fifty ended in another state."}, "notes": ["A learned potential took the relaxation's first steps, and DFT finished it. No distortion of lower symmetry was looked for, except any that an order of spins or orbitals brings, so the crystal may be unstable against one.", "The values with spin–orbit coupling rest on a further run, with no atom moved. All the others leave it out. With Pa to Cm we haven't tested the coupling's effect on the formation energy against measurement, and it can differ much between functionals and between programs.", "The hull is built from a list of measured and predicted phases of these elements, in the same method. Most of those were relaxed by a learned potential and then loosely by DFT, which in a few left the potential's cell as it was.", "In our tests the cohesive energies of Th to Cm missed by up to 1 eV per atom.", "A label such as Li1 counts that element's sites, in the structure's order.", "The formation energy is relative to bcc Li, tetragonal Pa and trigonal Se.", "Our list of phases has no other structure of this formula, so none was compared.", "Few compounds of Pa have been made, so a missing competing phase is likelier than usual.", "Protactinium has no stable isotope, so this crystal is radioactive.", "The gap in r²SCAN is typically 20 to 30% too narrow, by our tests.", "With spin–orbit coupling a gap in r²SCAN is usually too narrow, so it needn't be nearer the real one than the gap without."], "structure": {"cell": {"a": 12.747, "b": 5.543, "c": 7.766, "beta": 109.97}, "sites": [["Li", "2a", 0, 0, 0], ["Li", "4i", 0.3069, 0, 0.1785], ["Li", "4i", 0.3086, 0, 0.6335], ["Pa", "2c", 0, 0, 0.5], ["Se", "2d", 0, 0.5, 0.5], ["Se", "4i", 0.1512, 0, 0.3178], ["Se", "4i", 0.1697, 0, 0.8304]], "relaxed_in": "r²SCAN", "before_relaxation": {"source": "a calculated one from the Alexandria database", "space_group": "C2/m", "cell": {"a": 12.787, "b": 5.556, "c": 7.781, "beta": 109.92}, "sites": [["Li", "2a", 0, 0, 0], ["Li", "4i", 0.3081, 0, 0.1805], ["Li", "4i", 0.3083, 0, 0.6322], ["Pa", "2c", 0, 0, 0.5], ["Se", "2d", 0, 0.5, 0.5], ["Se", "4i", 0.1511, 0, 0.317], ["Se", "4i", 0.1698, 0, 0.8311]]}}, "values": {"formation_energy_eV_per_atom": -1.456, "energy_above_hull_meV_per_atom": 41, "cohesive_energy_eV_per_atom": 3.9, "band_gap_eV": 1.66, "gap_is_direct": false, "least_direct_gap_eV": 1.68, "density_g_per_cm3": 4.25, "volume_Å3_per_atom": 23.44, "magnetic_order": "none", "formation_energy_with_spin_orbit_eV_per_atom": -1.461, "band_gap_with_spin_orbit_eV": 1.45, "least_direct_gap_with_spin_orbit_eV": 1.45, "dimensions_of_bonding": 3, "is_polar": false, "nearest_neighbours_Å": {"Li–Se": 2.56, "Pa–Se": 2.73}, "neighbours": {"Li1": "4 Se (2 at 2.56 and 2 at 2.89 Å, the nearest two 180° apart) [LiSe₄ square, uneven bonds]", "Li2": "5 Se at 2.56 to 2.84 Å [LiSe₅ square pyramid]", "Li3": "5 Se at 2.58 to 2.96 Å [LiSe₅ square pyramid]", "Pa": "6 Se (2 at 2.73, 2 at 2.75 and 2 at 2.77 Å) [PaSe₆ octahedron]", "Se1": "2 Pa at 2.77 Å and 4 Li (2 at 2.84 and 2 at 2.96 Å)", "Se2": "5 Li (2 at 2.56, 1 at 2.58 and 2 at 2.82 Å) and 1 Pa at 2.75 Å", "Se3": "5 Li at 2.67 to 2.89 Å and 1 Pa at 2.73 Å"}, "shortest_distances_of_other_pairs_Å": {"Li–Li": 3.48, "Li–Pa": 3.71}, "lowest_mixture_of_other_formulas": [{"formula": "Li3PaSe4", "space_group": "P2/c", "share_of_atoms": 0.727, "formation_energy_eV_per_atom": -1.523, "structure_is_from": "Alexandria"}, {"formula": "Li2Se", "space_group": "Fm-3m", "share_of_atoms": 0.273, "formation_energy_eV_per_atom": -1.429, "structure_is_from": "the Materials Project"}], "energy_above_that_mixture_meV_per_atom": 41}, "notes_on_the_results": {"notes": ["Through its 4 Se, Li1 shares edges with 2 Li and 2 Pa, and corners with 12 Li (Li–Se–Li 97 to 178°). Through its 5 Se, Li2 shares edges with 6 Li and 2 Pa, and corners with 7 Li (Li–Se–Li 97 to 180°) and 2 Pa. Through its 5 Se, Li3 shares edges with 5 Li and 3 Pa, and corners with 9 Li (Li–Se–Li 100 to 180°). Through its 6 Se, Pa shares edges with 12 Li, and corners with 4 Li and 2 Pa (Pa–Se–Pa 180°).", "No moments survive from a start with parallel spins.", "The band gap is indirect, from a point near k = (0, 0.46, 0.5) to the zone-boundary point k = (0.5, 0.5, 0). The least direct gap lies at a point near k = (0.28, 0.5, −0.13). Here k is in the reciprocal axes of the conventional cell."]}, "run_times": {"relaxation_and_ground_state": ["The learned potential PET-MAD, first guess at the structure, which DFT may not use (11 atoms): 14 s on 4 vCPUs (Intel Xeon).", "r²SCAN single point, 3 runs (11 atoms): from 10 s (30 k-points) to 24 s (180 k-points) on 4 vCPUs (Intel Xeon), summing to 58 s.", "r²SCAN relaxation (11 atoms, 36 k-points, 6 steps): 19 s on 4 vCPUs (Intel Xeon).", "r²SCAN single point with band energies (11 atoms, 36 k-points, bands at 89 k-points): 15 s on 16 vCPUs (Intel Xeon).", "r²SCAN single point with band energies (11 atoms, 36 k-points, bands at 58 k-points): 29 s on 4 vCPUs (Intel Xeon).", "r²SCAN+SOC single point with band energies, 2 runs (11 atoms, 30 k-points): 13 s (with a search for the band edges over many further k-points) and 15 s (bands at 10 k-points) on 16 vCPUs (Intel Xeon).", "Together these used 19 vCPU-minutes."]}}